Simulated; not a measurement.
{"property": "adsorption energy", "adsorbate": "Mo(NMe2)4", "adsorbate_name": "tetrakis(dimethylamido)molybdenum", "adsorbate_formula": "C8H24MoN4", "surface": "W(110), with half a layer of O in threefold hollows (2×1)", "series": ["Adsorption of compounds of Mo on W(110), with half a layer of O in threefold hollows (2×1), changing the ligands", "Adsorption of the compounds M(NMe2)4 on W(110), with half a layer of O in threefold hollows (2×1), changing the central atom M", "Adsorption of Mo(NMe2)4 on metals with adsorbed O, changing the metal, with its usual cover of O"], "definition": "The energy of the slab with one adsorbate, less those of the relaxed clean slab and the free adsorbate, so that a negative one means binding. It has no zero-point, thermal or spin–orbit term.", "method": "Plane-wave PAW DFT, with a dipole correction and Gaussian smearing of 0.2 eV, extrapolated to none. r²SCAN+rVV10 relaxed the slabs at a cutoff of 570 eV with a Γ-centred 3×3 mesh. rev-vdW-DF2 and vdW-DF2 each relaxed the lowest structure and its references again, with no search of its own (so a looser form may be lower in it) and with the slab scaled to its own lattice, at 510 eV (570 for vdW-DF2). The free adsorbate is in a box, at Γ with 0.01 eV of smearing, relaxed from a conformer that the learned potential OrbMol chose. The DFT code's cutoffs are the middle of a smooth edge, and its single points have its search for lower electronic states. Its runs with the adsorbate are spin-polarised, with a free moment.", "slab": "The slab was cut from the bulk crystal, with 4 atomic layers. The lowest 2 are held at the bulk's places. Its cell has 64 W and 8 O, and one adsorbate on one side, which is 0.88 per nm².", "search": "The learned potential PET-MAD with D3 and another learned potential proposed poses from 240 starts and 48 further moves. DFT took a few steps in 10 trials, and went on to relax 4. The search was for the whole molecule, and didn't look for its reactions, whose products may lie much lower. Starts were put in contact, so a barrier may lie between the gas and a structure here.", "known_errors": "This sort of face wasn't checked against measurements. On others r²SCAN+rVV10 mostly bound small adsorbates too strongly, with mean errors of 23% for atoms, radicals and CO on bare metals, 31% for other molecules there and 41% on bare conducting compounds. Against the RPA on its own structures, on Cu, Ru, Mo and TiN, r²SCAN+rVV10 bound molecules more strongly by 0.42 eV on average (44%, in 38 cases), and atoms and radicals by 0.45 eV (12%, in 17). rev-vdW-DF2 did so by 21% and 13%. In 70 random cases, two searches that were at least as thorough as this one differed by over 0.05 eV in five (by up to 1.2 eV, or about 50%), and in a sixth only one of them found a minimum with the molecule whole. So a lower structure is missed in a few per cent or more. In 25 cases, 1.3 to 2 times the area moved the energy by 0.02 eV on average (1%), and 0.19 at most. On ten metallic faces two more held layers moved CO's and O's energies by 0.06 eV on average (2%), and by 0.13 at most.", "adsorption_energy_eV": {"r²SCAN+rVV10": -2.5, "rev-vdW-DF2": -2.02, "vdW-DF2": -1.39}, "agreement": "The 3 functionals agree on the sign. They span 1.11 eV, or 44% of r²SCAN+rVV10's value.", "log10_of_the_desorption_rate_per_s": {"about": "Only an estimate, which takes the binding energy for the barrier. Its prefactor of 1e16 per second is assumed, and could be off by two or three powers of ten. Each 0.1 eV of error in the energy is about another, and r²SCAN+rVV10 mostly binds too strongly, so the true rate is probably higher, and may lie outside the range. A reaction may come first.", "150 °C": {"r²SCAN+rVV10": -14, "range_over_the_functionals": [-14, -1]}, "300 °C": {"r²SCAN+rVV10": -6, "range_over_the_functionals": [-6, 4]}}, "in_r²SCAN+rVV10": {"geometry": {"about": "A bond here is a distance within 0.4 Å of the sum of two covalent radii, or 0.3 Å with H.", "binding": "Its Mo is bonded to 2 O of the surface; 2 of its N are each bonded to 1 W of the surface.", "bonds_to_the_surface": {"adsorbate Mo (which had bonds to 4 N) to surface O (which had bonds to 3 W)": {"ang": [2.13, 2.17], "bond_index_ICOBI": [0.33, 0.33]}, "adsorbate N (which had bonds to 2 C and 1 Mo) to surface W (which had 1 O among its neighbours)": {"ang": [2.29], "bond_index_ICOBI": [0.44]}, "adsorbate N (which had bonds to 2 C and 1 Mo) to surface W (which had 2 O among its neighbours)": {"ang": [2.39], "bond_index_ICOBI": [0.36]}}, "height_of_its_lowest_N_over_the_outermost_O_ang": 1.25, "its_most_changed_bonds_free_and_adsorbed_ang": {"Mo–N": [[1.94, 2.21], [1.94, 2.201], [1.94, 2.014], [1.94, 1.952]], "C–N": [[1.453, 1.474], [1.453, 1.473], [1.453, 1.47], [1.453, 1.467]], "C–H": [[1.099, 1.082], [1.099, 1.09], [1.099, 1.09], [1.091, 1.099]]}, "largest_move_in_the_slab_but_for_H_ang": {"W": 0.29}, "shortest_distance_to_its_periodic_images_ang": 2.92}, "parts_of_the_energy_eV": {"straining_the_slab": 0.9, "straining_the_adsorbate": 3.01, "between_its_periodic_images_without_the_slab": -0.03, "joining_the_two_in_those_shapes": -6.38}, "rVV10's_term_within_the_whole_eV": -1.44, "bader_charges_e": {"net_on_the_adsorbate's_atoms": 0.41, "at_its_closest_bonds_before_and_after": {"surface W (which had 1 O among its neighbours)": [0.38, 0.53], "adsorbate Mo (which had bonds to 4 N)": [1.87, 2.02], "surface O (which had bonds to 3 W)": [-1.14, -1.22], "adsorbate N (which had bonds to 2 C and 1 Mo)": [-1.13, -1.17]}}, "dipole_of_the_free_adsorbate_debye": 0.0, "work_function_clean_and_covered_eV": [5.13, 3.25], "d_band_centre_of_the_clean_site_from_the_fermi_level_eV": {"W": -0.18}, "moments_muB": {"free_adsorbate": 0.0, "clean_slab": 0.0, "slab_with_the_adsorbate": 0.87, "of_which_on_the_adsorbate_by_hirshfeld": 0.87}, "other_relaxed_structures": [{"binding": "Its Mo is bonded to 2 O of the surface; 2 of its N are each bonded to 1 W of the surface.", "closest_bonds": ["adsorbate Mo (which had bonds to 4 N) to surface O (which had bonds to 3 W), 2.18 Å", "adsorbate Mo (which had bonds to 4 N) to surface O (which had bonds to 3 W), 2.19 Å"], "spin": "Unlike the main structure, this one was calculated without spin, and wasn't tested for a magnetic state.", "energy_from_the_same_zero_eV": -2.33}], "structure": {"about": "In Å, from the slab's nearest atom, with z along the outward normal.", "cell_ang": [[10.951, 0.0, 0.0], [-3.65, 10.325, 0.0], [0.0, 0.0, 32.0]], "adsorbate": ["Mo -1.76 3.80 1.65", "C 0.86 5.55 1.78", "N 0.36 4.26 1.28", "C 1.21 3.22 1.89", "H 1.90 5.70 1.47", "H 0.84 5.57 2.87", "H 0.26 6.38 1.41", "H 1.12 3.27 2.98", "H 2.27 3.37 1.63", "H 0.92 2.22 1.56", "C -1.80 6.57 3.08", "N -1.65 5.13 3.16", "C -1.04 4.80 4.44", "H -2.02 6.91 2.07", "H -0.88 7.07 3.41", "H -2.60 6.93 3.75", "H -1.74 4.98 5.27", "H -0.72 3.76 4.48", "H -0.16 5.43 4.63", "C -1.62 0.88 2.52", "N -1.98 2.26 2.83", "C -2.68 2.26 4.11", "H -1.11 0.43 3.39", "H -2.51 0.28 2.32", "H -0.96 0.82 1.67", "H -3.54 1.59 4.06", "H -3.02 3.26 4.39", "H -2.02 1.88 4.90", "C -4.36 5.62 1.83", "N -3.87 4.34 1.31", "C -4.71 3.33 1.98", "H -3.81 6.46 1.42", "H -4.28 5.64 2.92", "H -5.42 5.74 1.57", "H -4.47 2.32 1.66", "H -5.77 3.51 1.78", "H -4.57 3.42 3.06"], "nearest_atoms_of_the_slab": ["O 0.00 0.00 0.00", "O -1.75 5.32 0.16", "O -6.47 2.55 -0.02", "O -0.96 2.49 0.12", "O -2.72 7.79 -0.01", "W -3.33 4.26 -0.91", "O 3.65 5.15 0.01", "W -0.35 4.29 -1.00", "O 2.74 7.76 0.01", "W -4.20 6.95 -1.21", "W 0.46 1.67 -1.15", "W 1.29 6.96 -1.21", "W -5.03 1.65 -1.15", "O -5.50 0.00 0.02", "W 2.21 4.36 -1.23", "W -5.93 4.22 -1.16", "W -1.34 6.84 -1.15", "W -6.81 6.83 -1.15", "W -2.40 1.78 -1.16", "W -1.46 -0.81 -1.19", "W 3.08 1.75 -1.22"]}}, "as_the_other_functionals_relaxed_it": {"rev-vdW-DF2": {"lattice_longer_by_percent": 0.3, "binding": "2 of its N are each bonded to 1 W of the surface; its Mo is bonded to 2 O of the surface.", "bond_from_its_N_to_W_ang": 2.26}, "vdW-DF2": {"lattice_longer_by_percent": 2.7, "binding": "1 of its N is bonded to 1 W of the surface; its Mo is bonded to 2 O of the surface.", "bond_from_its_N_to_W_ang": 2.31}}, "orbital_levels_from_the_vacuum_eV": {"about": "An empty level within 1.2 eV of the vacuum is left out.", "r²SCAN+rVV10": {"free_adsorbate": {"highest_filled": -2.67}}}, "runs_below": "They are those on the slab with its adsorbate, and any that ran out of memory. The references' had like inputs, and are left out with their warnings. The first steps were stopped after six on purpose, which the DFT code can call a failure.", "run_times": ["run in the DFT code that needed more memory, 10 runs: 71 to 557 s each on 8 vCPUs (AMD EPYC, Intel Xeon).", "relaxations with a learned potential, and not DFT (109 atoms): 49 s on one shared H100.", "search for poses with the learned potential PET-MAD-S 1.6.0 and D3 (109 atoms): 1,232 s on 16 vCPUs (AMD EPYC).", "r²SCAN+rVV10 first steps from several poses in the DFT code, 3 runs (109 atoms): 1,076 to 2,348 s each on 16 vCPUs (AMD EPYC, Intel Xeon).", "r²SCAN+rVV10 relaxation, 5 runs (109 atoms): 724 to 1,808 s each on 16 vCPUs (AMD EPYC, Intel Xeon).", "r²SCAN+rVV10 single point, 2 runs (109 atoms): 715 to 1,093 s each on 32 vCPUs (AMD EPYC).", "r²SCAN+rVV10 single point (109 atoms): 1,508 s on 16 vCPUs (Intel Xeon).", "rev-vdW-DF2 relaxation (109 atoms): 1,983 s on 16 vCPUs (Intel Xeon).", "rev-vdW-DF2 single point (109 atoms): 374 s on 32 vCPUs (AMD EPYC).", "run in the DFT code that needed more memory: 352 s on 16 vCPUs (Intel Xeon).", "vdW-DF2 relaxation (109 atoms): 3,076 s on 32 vCPUs (Intel Xeon).", "vdW-DF2 single point (109 atoms): 405 s on 32 vCPUs (Intel Xeon)."]}